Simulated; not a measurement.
{"formula": "MoTeO6", "space_group": "R-3", "property": "effective masses", "method": {"name": "r²SCAN without spin–orbit coupling or phonons, as the bare bands' conductivity masses, averaged over each edge's carriers at 300 K", "program": "The DFT code and BoltzTraP2 26.3.1", "known_error": "We have no test on bands as narrow as its holes', whose masses depend strongly on the functional, and whose real carriers often hop as small polarons, while in our tests the electrons' masses of 12 semiconductors were 8% off HSE06's."}, "notes": ["A carrier's mass is the harmonic mean over directions.", "The distance to the next band is the least at one k-point, among the states within 0.1 eV of the edge.", "Coordinates of k are in the reciprocal axes of the conventional cell.", "The remaining notes are on the crystal's structure and ground state.", "The gap in r²SCAN is typically 20 to 30% too narrow, by our tests."], "values": {"electron_mass_mₑ": 0.78, "electron_density_of_states_mass_mₑ": 1.6, "effective_density_of_conduction_states_at_300_K_per_cm3": 5.1e+19, "conduction_bottom_at": "zone-boundary point k = (0, 0.5, 1)", "distance_to_the_next_conduction_band_eV": 0.76, "hole_mass_mₑ": 3.4, "hole_masses_by_direction_mₑ": {"in the ab plane": 4.0, "along c": 2.5}, "hole_density_of_states_mass_mₑ": 8.2, "effective_density_of_valence_states_at_300_K_per_cm3": 5.8e+20, "valence_top_at": "Γ", "distance_to_the_next_valence_band_eV": 0.0}, "structure": {"cell": {"a": 5.05, "c": 13.12}, "sites": [["Mo", "3a", 0, 0, 0], ["Te", "3b", 0, 0, 0.5], ["O", "18f", -0.0002, 0.3927, 0.2506]], "relaxed_in": "r²SCAN", "starting_structure": "a calculated one from the Alexandria database"}, "ground_state": {"method": "r²SCAN", "program": "dft", "energy_above_hull_meV_per_atom": 56, "magnetic_order": "none"}, "notes_on_the_results": {"notes": ["Two bands meet at the valence top."]}, "run_times": {"this_property": ["r²SCAN single point with band energies, 3 runs (8 atoms, 98 k-points): from 4 s (bands at 1 k-point) to 11 s (bands at 258 k-points) on 4 vCPUs (AMD EPYC), summing to 21 s.", "r²SCAN single point with band energies, 3 runs (8 atoms, 98 k-points): from 7 s (bands at 320 k-points) to 9 s (bands at 304 k-points) on 16 vCPUs (AMD EPYC), summing to 24 s.", "BoltzTraP2, band interpolation and Boltzmann transport (8 atoms, 5 bands, 612 irreducible k-points): 12 s on 4 vCPUs (AMD EPYC).", "Together these used 8.6 vCPU-minutes."]}}